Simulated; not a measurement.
{"formula": "TiV2Al2", "space_group": "P4/mbm", "property": "magnetic ground state among collinear orders", "method": {"name": "r²SCAN", "program": "dft", "known_error": "On metals of V to Ni other than oxides and halides in our tests, it told rightly whether a magnet has a net moment or is an antiferromagnet in 82 of 96, made strong magnets' net moments 14% too large on average, and gave moments to 13 of 22 that have no magnetic order. Its competing phases and elements may have used any of our builds. Put on one zero, their energies agreed within 0.13 meV per atom in nine of ten, but about one magnetic run in fifty ended in another state."}, "notes": ["The moments are spins alone, and a site's is that within a sphere whose radius is about 0.4 of its atom's shortest bond.", "Plain r²SCAN's moments in the antiferromagnetic metals that we tested were about right where the measured ones are large, but 1 to 2 μB too high where those are about 2 μB or less. Plain r²SCAN also gives moments, small or large, to many metals that have no magnetic order."], "caution": "Some of these results are doubtful; see the notes after them.", "structure": {"cell": {"a": 6.923, "c": 3.214}, "sites": [["Ti", "2a", 0, 0, 0], ["V", "4h", 0.1719, 0.6719, 0.5], ["Al", "4g", 0.3721, 0.8721, 0]], "relaxed_in": "r²SCAN", "starting_structure": "a calculated one from the Alexandria database"}, "values": {"magnetic_order": "antiferromagnetic", "kind_of_order_is_decided_in_this_method": true, "net_moment_μB_per_formula_unit": 0.0, "site_moments_μB": {"Ti": [0.56, -0.56, 0.0], "V": [1.39, -1.39]}, "list_of_orders": [{"order": "the ground state's order (spins opposed in all of the Ti–V pairs at 3.02 Å, none of the V–V pairs at 3.17 Å, all at 3.37 Å and half at 3.63 Å)", "energy_meV_per_magnetic_atom": -26}, {"order": "spins opposed in none of the V–V pairs at 3.17 Å, none at 3.37 Å and all at 3.63 Å (no moment on Ti)", "energy_meV_per_magnetic_atom": -18.9}, {"order": "spins opposed in 3/4 of the Ti–V pairs at 3.02 Å, none of the V–V pairs at 3.17 Å, half at 3.37 Å and half at 3.63 Å", "energy_meV_per_magnetic_atom": -12.1}, {"order": "parallel spins (0.5 μB on Ti and 1.0 μB on V)", "energy_meV_per_magnetic_atom": 0}]}, "ground_state": {"method": "r²SCAN", "program": "dft", "energy_above_hull_meV_per_atom": 174}, "notes_on_the_results": {"notes": ["By their coarse meshes of k-points, the list's energies can be several meV off.", "Spins are parallel out to 3.21 Å, and opposed in all of the V–V pairs at 3.37 Å and in half at 3.63 Å.", "This is the lowest state found from 24 collinear starts. The list's distances and energies, per V, are from rougher runs with fewer k-points, on the structure relaxed from parallel spins. With the two compared states relaxed and with the full k-points, this state lies 30 meV per V below parallel spins. The list leaves out further states, from −6.6 up.", "In its magnetic order, a distortion shifts atoms by up to 0.02 Å, which is averaged out in the structure that is given."]}}